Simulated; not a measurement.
{"formula": "MgScGaS4", "space_group": "Pnma", "property": "electric field gradients and quadrupole couplings", "method": {"name": "r²SCAN", "program": "dft", "known_error": "In our tests on 74 crystals, 83 quadrupole couplings of various elements lay typically 10% from the measured ones, and within 25% four times in five, though small ones can be far off."}, "notes": ["The gradients are for atoms at rest. Vzz is the tensor's principal value of largest size. A coupling is the size of eQVzz/h, for the isotope's tabulated quadrupole moment Q (Stone, IAEA, INDC(NDS)-0833, 2021). A site's number counts its element's sites in the structure's order.", "The remaining notes are on the crystal's structure and ground state.", "The gap in r²SCAN is typically 20 to 30% too narrow, by our tests."], "caution": "Some of these results are doubtful; see the notes after them.", "values": {"sites": {"Mg": {"Vzz_1e21_V_per_m2": 0.135, "asymmetry": 0.51, "isotope": "25Mg", "quadrupole_coupling_size_MHz": 0.65, "highest_NQR_line_MHz": 0.186}, "Sc": {"Vzz_1e21_V_per_m2": 0.57, "asymmetry": 0.84, "isotope": "45Sc", "quadrupole_coupling_size_MHz": 3.05, "highest_NQR_line_MHz": 0.605}, "Ga": {"Vzz_1e21_V_per_m2": 2.37, "asymmetry": 0.09, "Vzz_axis": "towards a neighbouring S", "isotope": "69Ga", "quadrupole_coupling_size_MHz": 9.79, "highest_NQR_line_MHz": 4.9}, "S1": {"Vzz_1e21_V_per_m2": 6.16, "asymmetry": 0.47, "isotope": "33S", "quadrupole_coupling_size_MHz": 10.3, "highest_NQR_line_MHz": 5.35}, "S2": {"Vzz_1e21_V_per_m2": 9.27, "asymmetry": 0.04, "isotope": "33S", "quadrupole_coupling_size_MHz": 15.5, "highest_NQR_line_MHz": 7.78}, "S3": {"Vzz_1e21_V_per_m2": 7.78, "asymmetry": 0.25, "isotope": "33S", "quadrupole_coupling_size_MHz": 13.1, "highest_NQR_line_MHz": 6.6}}}, "structure": {"cell": {"a": 12.864, "b": 7.454, "c": 6.085}, "sites": [["Mg", "4c", 0.234, 0.25, 0.4941], ["Sc", "4a", 0, 0, 0], ["Ga", "4c", 0.4098, 0.25, 0.9093], ["S", "4c", 0.0731, 0.25, 0.7494], ["S", "4c", 0.4095, 0.25, 0.2781], ["S", "8d", 0.1657, 0.5101, 0.2437]], "relaxed_in": "r²SCAN", "starting_structure": "a calculated one from the Open Quantum Materials Database"}, "ground_state": {"method": "r²SCAN", "program": "dft", "energy_above_hull_meV_per_atom": 0, "magnetic_order": "none"}, "notes_on_the_results": {"notes": ["Among the atoms of Ga, Vzz lies along 2 different directions.", "By Löwdin's projections, Ga's p orbital along the axis of Vzz holds 0.56 electrons, and the two across it 0.59 each on average. These counts move charge from anions to cations, so they compare only between sites with like neighbours, and to about 0.03 electron. In our tests an imbalance of under 0.2 electron followed the gradient poorly.", "Where the asymmetry is near 1, Vzz's sign and axis say little."]}, "run_times": {"this_property": ["r²SCAN single point with electric field gradients (28 atoms, 90 k-points): 10 s on 16 vCPUs (AMD EPYC).", "r²SCAN single point (28 atoms, 90 k-points): 20 s on 16 vCPUs (AMD EPYC).", "Together these used 8.0 vCPU-minutes."]}}